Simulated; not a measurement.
{"material": "amorphous Ta₄₄Al₂₆Si₂₀Ti₁₀ oxide", "family": "silicate, aluminate and oxynitride glasses", "design": {"Al": 26, "Mg": 0, "Sr": 0, "La": 0, "Y": 0, "Sc": 0, "Ta": 44, "Ti": 10, "nitrogen": 0}, "nominal_atomic_percent": {"Ta": 14.24, "Al": 8.41, "Si": 6.47, "Ti": 3.24, "O": 67.64}, "method": "A learned potential (a NEP fitted to r²SCAN) cooled 16 melts of about 399 atoms from 3316 K at 7 K/ps in LAMMPS. Anions were kept from pairing in the melts, and any percentage of N in the name is of the anions. The densities and neighbours are the potential's, at 300 K, over the 16 that stayed amorphous. The mean coordination counts the anions around a cation, which lie within 2.4 Å of Al, 2.1 Å of Si, 2.6 Å of Ta and 2.55 Å of Ti. The neighbours are counted in the same way. The rest are means over small cells, which the potential quenched faster. r²SCAN in the DFT code relaxed the atoms without spin, in a cell whose volume the potential had set, and HSE06 was run on the result. A gap lies between a cell's highest filled and lowest empty levels at Γ, so tail and defect states count. The formation energy is from the elements' crystals and O₂ and N₂ molecules, with no correction. The quench is many orders of magnitude faster than any real melt's, and the glass has no hydrogen or pores, so a deposited film may be denser or lighter. This composition may crystallise or unmix when it is really melted.", "check_against_measurements": {"summary": "This method's density was compared with 56 measurements on bulk silicate, aluminate and oxynitride glasses, of which 23 were new after the potential's last refit. It was 4% low on average and 11% low at worst, in the only glass with Ta, and a change between two glasses was off by 3.7% (root mean square). Only one glass had Ti, and every one with nitrogen also had Mg, Sr, Sc, Y or La. The number density is the same quantity over the known mean mass, so it has the same errors. No deposited film was compared, and nor was any gap, formation energy or coordination number.", "properties": {"density": {"bar": "met", "least_change_taken_as_resolved": "8%"}, "number density": {"bar": "met", "least_change_taken_as_resolved": "8%"}}}, "density_g_per_cm3": {"mean": 4.703, "standard_error": 0.025}, "atoms_per_nm3": {"mean": 67.093, "standard_error": 0.357}, "mean_coordination": {"mean": 4.729, "standard_error": 0.014}, "formation_energy_ev_per_atom": {"mean": -2.993, "standard_error": 0.004}, "r2scan_gap_ev": {"mean": 3.454, "standard_error": 0.166}, "hse06_gap_ev": {"mean": 4.685, "standard_error": 0.148}, "each_glass_density_g_per_cm3": [4.603, 4.719, 4.689, 4.679, 4.834, 4.769, 4.792, 4.665, 4.881, 4.606, 4.673, 4.812, 4.701, 4.482, 4.696, 4.648], "neighbours": {"Al": {"O": {"number": 4.248, "distance_angstrom": 1.794}}, "Si": {"O": {"number": 4.0, "distance_angstrom": 1.628}}, "Ta": {"O": {"number": 5.321, "distance_angstrom": 1.974}}, "Ti": {"O": {"number": 4.831, "distance_angstrom": 1.922}}}, "small_cells": {"asked": 6, "relaxed": 6, "with_hse06": 6, "whose_relaxation_ended_early": 0, "with_crystalline_order": 0}, "run_times": ["a learned potential's quench at 7 K/ps in LAMMPS, 4 melts to a run, 4 runs (398 to 399 atoms): 3,572 to 4,182 s each on 4 vCPUs (AMD EPYC).", "a learned potential's quench of 6 small cells in LAMMPS (80 atoms): 170 s on 4 vCPUs (AMD EPYC).", "r²SCAN relaxation, 6 runs (78 to 81 atoms): 54 to 126 s each on 16 vCPUs (Intel Xeon).", "r²SCAN single point, 6 runs (78 to 81 atoms): 8 to 20 s each on 16 vCPUs (AMD EPYC, Intel Xeon).", "HSE06 single point, 6 runs (78 to 81 atoms): 25 to 41 s each on 16 vCPUs (Intel Xeon)."]}